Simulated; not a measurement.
{"material": "amorphous SiO₂/largely crystalline HfO₂ with an oxide layer of 75% Ca and 25% Li", "family": "dipole layers between amorphous silica and largely crystalline hafnia", "design": {"dopant": "Ca", "codopant": "Li", "share": 25}, "added_cations_1e14_per_cm2": {"Ca": 5.44, "Li": 1.81}, "method": "Learned potentials made this structure. NEP89 quenched the two films, and PET-MAD relaxed them, and then, with every mass set to 25 u, melted the middle of the stack at 5000 K, held it at 3200 K for 4.5 ps, cooled it to 1400 K in 9 ps and then to 100 K, and relaxed it. r²SCAN at 500 eV (PAW, Γ point, dipole correction) then relaxed it for up to 12 steps, towards 0.12 eV/Å. Atoms tagged 0 stayed where the potentials put them, and those tagged 2 moved as one body. The undoped stacks' and crystalline oxides' values were calculated beforehand in the DFT code, with the same PAW files. A threshold shift is the vacuum step of a blank, which is the same stack with a layer of HfO₂, less this stack's.", "check_against_measurements": "This method missed its check: for six elements, differences between mean shifts were 0.32 V off, where 0.25 was allowed and predicting no change gives 0.44. That supports a large change's direction, and not its size. The other quantities are unchecked. No measured shift was compared for Ca. No measured shift was compared for Li.", "limits": "There is no silicon channel, gate metal or fixed charge, and the layer was put at the interface by hand. The potentials have no explicit long-range electrostatics. PET-MAD's energies favour large dipoles more than r²SCAN's do, so it probably exaggerates differences between layers. The slab's free faces can set its gap. The melt's height is fixed by an assumed volume for each oxide, which the added thickness mostly repeats.", "note": "This is one small glass. Its step scatters from glass to glass by 0.6 to 1.2 V, depending on the layer, so only the mean of many is a prediction. A state's shares are as the DFT code divides it among the atoms, and another division would give other shares.", "zero_of_the_shifts": "The blank only adds HfO₂ to HfO₂, which should shift nothing, yet its vacuum step lies 0.26 ± 0.05 V from that of the stack with no layer, for an unknown cause. So the zero of these shifts is unsure by about that much, and those from the blank were mostly more negative than the measured ones.", "threshold_shift_of_all_cells_V": {"mean": -0.834, "standard_error": 0.082, "cells": 124, "mean_from_the_stack_with_no_layer": -0.563}, "r2SCAN": {"vacuum_step_hafnia_less_silica_eV": -1.053, "slab_gap_eV": 4.407, "highest_filled_state_shares": {"O": 0.93, "Si": 0.0, "Hf": 0.04, "Ca": 0.0, "Li": 0.02}, "lowest_empty_state_shares": {"O": 0.39, "Si": 0.0, "Hf": 0.61, "Ca": 0.0, "Li": 0.0}, "threshold_shift_V": -0.591, "largest_force_left_eV_per_angstrom": 0.043, "dopants": {"Ca": {"effective_coordination_number": 4.5, "oxygen_bond_angstrom": 2.321, "share_of_its_oxygens_on_Si": 0.65, "share_of_its_oxygens_on_Hf": 0.55}, "Li": {"effective_coordination_number": 3.42, "oxygen_bond_angstrom": 2.036, "share_of_its_oxygens_on_Si": 0.56, "share_of_its_oxygens_on_Hf": 0.44}}, "Si_O_Si_bridges": 41, "oxygens_on_one_Si": 14, "O_O_bonds": 0}, "structure_from_the_learned_potentials": {"cell_angstrom": [10.5, 10.5, 28.0], "elements": "O O O O O O Si Si Si O O O Si O Si Si Si Si O O O O O Si O O O Si O O Si O O O Si O O O Si O O Si O O O O O Si Si O Si O O O O O Si O O Si O Si O Si Si Si O O Si O O O O Hf Hf O Hf Hf O O Hf O O O Hf O O O O O O O Hf O Hf O O O O O Hf Hf O O O Hf Hf Hf O Hf O Hf O O O Hf O Hf O O O O O Hf O O O O O Hf O O Hf O Hf O O O Hf O O Hf Hf O O Ca Ca Ca O Ca O Li Ca O O Li O Ca O", "tags": "110011000000110100011000011101011011011011000001000010111000010101010111122221121222212121222121212221222112111121121212212111122212111111112212111111111111111", "positions_angstrom": [[7.099, 6.447, 17.247], [2.876, 5.288, 10.586], [2.245, 6.961, 5.997], [9.739, 0.756, 5.21], [10.195, 1.244, 11.292], [7.251, 10.242, 10.176], [4.377, 3.445, 6.778], [8.325, 4.834, 6.559], [2.793, 5.748, 6.925], [3.972, 4.904, 6.146], [1.731, 2.239, 8.848], [9.006, 8.667, 5.538], [5.581, 9.401, 13.86], [5.096, 10.468, 14.973], [6.05, 4.673, 8.786], [7.312, 9.345, 11.552], [5.438, 9.182, 6.614], [8.047, 7.608, 6.335], [8.058, 1.578, 6.981], [4.206, 2.718, 13.056], [3.648, 7.755, 10.571], [2.16, 9.079, 7.748], [0.265, 2.458, 6.787], [9.608, 6.411, 8.57], [4.755, 3.789, 8.338], [6.548, 2.14, 11.864], [4.24, 9.266, 12.791], [0.834, 0.081, 11.214], [3.973, 8.956, 5.939], [8.827, 3.457, 11.815], [6.451, 1.424, 6.859], [0.826, 3.637, 12.218], [6.327, 4.442, 12.378], [10.213, 9.863, 7.417], [7.284, 3.534, 11.356], [0.686, 9.496, 12.435], [1.187, 9.284, 5.34], [5.406, 5.919, 9.598], [6.975, 4.235, 15.395], [9.506, 5.06, 7.671], [9.54, 6.073, 10.1], [5.766, 3.003, 13.062], [5.422, 9.258, 8.258], [1.712, 4.614, 7.397], [3.032, 2.526, 6.664], [6.487, 8.022, 6.208], [5.645, 2.652, 6.147], [3.813, 6.301, 9.774], [9.346, 2.083, 6.121], [3.34, 6.514, 8.238], [2.411, 8.58, 6.212], [6.914, 4.845, 7.405], [6.112, 8.258, 11.267], [8.411, 7.38, 7.944], [0.772, 9.719, 9.805], [8.764, 8.749, 11.847], [9.936, 8.59, 13.006], [0.404, 7.352, 8.341], [8.251, 6.157, 5.622], [1.647, 2.975, 7.419], [6.047, 0.08, 6.055], [4.6, 8.867, 11.22], [5.942, 1.275, 8.392], [10.111, 2.552, 12.294], [10.173, 9.781, 5.796], [5.885, 10.426, 9.299], [8.738, 3.546, 5.637], [4.639, 10.29, 10.374], [0.667, 8.96, 8.361], [6.621, 2.938, 14.48], [2.264, 0.782, 11.4], [6.784, 10.039, 12.944], [9.852, 1.706, 16.766], [1.871, 4.331, 21.257], [8.868, 4.324, 21.264], [0.119, 0.189, 20.966], [0.124, 6.914, 22.359], [7.158, 7.95, 18.701], [5.369, 9.311, 19.018], [7.122, 5.44, 20.979], [10.31, 0.559, 15.281], [7.122, 0.191, 20.973], [5.373, 5.77, 22.79], [0.103, 2.911, 20.775], [3.62, 1.661, 22.358], [8.827, 9.269, 19.116], [1.869, 0.521, 22.776], [3.614, 4.027, 17.215], [5.368, 2.959, 22.743], [1.946, 9.318, 19.095], [1.879, 8.214, 22.722], [3.638, 8.163, 20.77], [0.115, 1.662, 22.358], [8.337, 5.111, 15.192], [3.629, 6.916, 22.358], [9.977, 6.989, 16.726], [8.875, 8.211, 22.736], [2.015, 5.642, 15.265], [1.875, 5.774, 22.782], [1.862, 2.961, 22.725], [5.374, 9.576, 21.254], [10.489, 8.134, 18.47], [8.871, 0.516, 22.783], [3.623, 0.191, 20.964], [5.379, 8.212, 22.733], [7.307, 2.643, 18.735], [5.45, 10.27, 17.067], [5.374, 4.325, 21.266], [8.93, 1.608, 19.14], [3.425, 2.736, 18.7], [3.952, 1.13, 17.617], [5.371, 5.284, 17.589], [5.365, 0.516, 22.781], [0.148, 4.321, 17.067], [1.739, 6.885, 18.471], [7.118, 1.662, 22.366], [7.094, 9.064, 16.974], [8.87, 9.575, 21.256], [7.17, 3.864, 17.023], [8.877, 5.769, 22.787], [3.628, 2.912, 20.777], [1.831, 4.048, 19.1], [3.626, 5.438, 20.974], [2.129, 10.474, 17.369], [5.395, 3.778, 19.081], [8.861, 4.123, 19.06], [3.615, 9.118, 17.018], [8.861, 2.959, 22.741], [7.116, 2.909, 20.78], [1.872, 9.58, 21.25], [0.262, 9.654, 17.048], [0.12, 5.437, 20.973], [3.628, 7.883, 18.649], [1.663, 1.578, 18.534], [10.481, 2.715, 18.522], [1.776, 0.581, 15.377], [9.451, 9.329, 14.392], [10.317, 7.04, 13.189], [2.001, 5.322, 17.199], [5.357, 6.722, 19.048], [0.118, 8.162, 20.773], [7.126, 6.916, 22.365], [8.905, 5.46, 17.465], [7.128, 8.16, 20.775], [7.046, 3.889, 9.81], [0.032, 5.133, 14.526], [2.675, 3.028, 10.868], [7.968, 7.682, 15.364], [3.849, 6.521, 17.062], [0.708, 5.821, 11.349], [6.687, 1.169, 17.656], [8.616, 0.216, 17.93], [3.181, 0.809, 13.594], [5.62, 5.124, 15.472], [5.876, 7.95, 14.433], [2.468, 0.533, 9.143], [8.927, 6.786, 18.992], [4.058, 6.529, 14.774], [10.048, 1.944, 13.809]]}, "structure_after_r2SCAN": {"cell_angstrom": [10.5, 10.5, 28.0], "elements": "O O O O O O Si Si Si O O O Si O Si Si Si Si O O O O O Si O O O Si O O Si O O O Si O O O Si O O Si O O O O O Si Si O Si O O O O O Si O O Si O Si O Si Si Si O O Si O O O O Hf Hf O Hf Hf O O Hf O O O Hf O O O O O O O Hf O Hf O O O O O Hf Hf O O O Hf Hf Hf O Hf O Hf O O O Hf O Hf O O O O O Hf O O O O O Hf O O Hf O Hf O O O Hf O O Hf Hf O O Ca Ca Ca O Ca O Li Ca O O Li O Ca O", "tags": "110011000000110100011000011101011011011011000001000010111000010101010111122221121222212121222121212221222112111121121212212111122212111111112212111111111111111", "positions_angstrom": [[6.736, 6.238, 17.047], [2.865, 5.232, 10.581], [2.245, 6.961, 5.997], [9.739, 0.756, 5.21], [10.032, 1.189, 11.185], [7.138, 10.241, 10.205], [4.377, 3.445, 6.778], [8.325, 4.834, 6.559], [2.793, 5.748, 6.925], [3.972, 4.904, 6.146], [1.731, 2.239, 8.848], [9.006, 8.667, 5.538], [5.308, 9.293, 13.755], [4.803, 10.354, 14.86], [6.05, 4.673, 8.786], [7.142, 9.272, 11.523], [5.438, 9.182, 6.614], [8.047, 7.608, 6.335], [8.058, 1.578, 6.981], [3.974, 2.622, 12.866], [3.494, 7.722, 10.508], [2.16, 9.079, 7.748], [0.265, 2.458, 6.787], [9.608, 6.411, 8.57], [4.755, 3.789, 8.338], [6.344, 2.058, 11.69], [4.018, 9.271, 12.653], [0.678, 0.032, 11.205], [3.973, 8.956, 5.939], [8.649, 3.378, 11.857], [6.451, 1.424, 6.859], [0.655, 3.571, 12.146], [6.13, 4.338, 12.29], [10.213, 9.863, 7.417], [7.144, 3.458, 11.309], [0.456, 9.444, 12.409], [1.187, 9.284, 5.34], [5.386, 5.904, 9.613], [6.644, 4.056, 15.21], [9.506, 5.06, 7.671], [9.52, 6.06, 10.092], [5.533, 2.881, 12.892], [5.422, 9.258, 8.258], [1.712, 4.614, 7.397], [3.032, 2.526, 6.664], [6.487, 8.022, 6.208], [5.645, 2.652, 6.147], [3.783, 6.26, 9.768], [9.346, 2.083, 6.121], [3.34, 6.514, 8.238], [2.411, 8.58, 6.212], [6.914, 4.845, 7.405], [5.919, 8.244, 11.161], [8.411, 7.38, 7.944], [0.727, 9.68, 9.806], [8.569, 8.605, 11.756], [9.732, 8.454, 12.914], [0.404, 7.352, 8.341], [8.251, 6.157, 5.622], [1.647, 2.975, 7.419], [6.047, 0.08, 6.055], [4.42, 8.875, 11.109], [5.942, 1.275, 8.392], [9.958, 2.467, 12.218], [10.173, 9.781, 5.796], [5.81, 10.442, 9.292], [8.738, 3.546, 5.637], [4.48, 10.306, 10.274], [0.667, 8.96, 8.361], [6.344, 2.733, 14.316], [2.093, 0.742, 11.422], [6.596, 9.909, 12.935], [9.472, 1.511, 16.584], [1.493, 4.103, 21.047], [8.49, 4.097, 21.053], [-0.259, -0.038, 20.755], [-0.254, 6.687, 22.148], [6.798, 7.729, 18.497], [5.001, 9.082, 18.828], [6.744, 5.212, 20.768], [10.018, 0.371, 15.139], [6.744, -0.037, 20.762], [4.995, 5.543, 22.579], [-0.275, 2.684, 20.564], [3.242, 1.434, 22.148], [8.454, 9.062, 18.9], [1.491, 0.294, 22.565], [3.251, 3.801, 16.983], [4.99, 2.731, 22.532], [1.582, 9.087, 18.898], [1.501, 7.987, 22.511], [3.26, 7.936, 20.559], [-0.263, 1.435, 22.147], [7.995, 4.941, 14.999], [3.251, 6.689, 22.147], [9.611, 6.814, 16.523], [8.497, 7.984, 22.525], [1.677, 5.41, 15.046], [1.497, 5.547, 22.571], [1.484, 2.734, 22.514], [4.996, 9.349, 21.043], [10.125, 7.939, 18.256], [8.493, 0.289, 22.573], [3.246, -0.037, 20.753], [5.001, 7.985, 22.523], [6.953, 2.444, 18.538], [5.105, 10.061, 16.93], [4.996, 4.098, 21.056], [8.567, 1.409, 18.951], [3.06, 2.54, 18.495], [3.605, 0.914, 17.472], [5.008, 5.068, 17.384], [4.988, 0.288, 22.57], [-0.214, 4.124, 16.837], [1.368, 6.671, 18.246], [6.74, 1.435, 22.155], [6.731, 8.848, 16.779], [8.492, 9.348, 21.046], [6.817, 3.672, 16.824], [8.499, 5.541, 22.577], [3.25, 2.684, 20.566], [1.465, 3.851, 18.879], [3.248, 5.211, 20.763], [1.8, 10.271, 17.214], [5.022, 3.569, 18.871], [8.498, 3.919, 18.845], [3.27, 8.901, 16.823], [8.484, 2.732, 22.53], [6.738, 2.682, 20.57], [1.494, 9.353, 21.039], [-0.076, 9.475, 16.859], [-0.258, 5.21, 20.762], [3.253, 7.654, 18.443], [1.301, 1.382, 18.342], [10.115, 2.508, 18.319], [1.478, 0.427, 15.264], [9.16, 9.143, 14.279], [10.181, 6.925, 13.067], [1.644, 5.103, 16.984], [4.982, 6.49, 18.839], [-0.26, 7.934, 20.562], [6.748, 6.689, 22.154], [8.556, 5.264, 17.262], [6.75, 7.933, 20.564], [7.05, 3.87, 9.772], [-0.305, 4.883, 14.323], [2.565, 2.984, 10.891], [7.618, 7.486, 15.173], [3.478, 6.297, 16.854], [0.693, 5.784, 11.314], [6.338, 0.959, 17.488], [8.242, 0.025, 17.729], [2.948, 0.756, 13.592], [5.275, 4.922, 15.254], [5.513, 7.809, 14.278], [2.444, 0.525, 9.242], [8.571, 6.576, 18.79], [3.703, 6.354, 14.6], [9.882, 1.835, 13.711]]}, "run_times": ["melt and quench of 2 cells with the learned potential PET-MAD, 64 runs (159 atoms): 1,928 to 5,851 s each on 4 vCPUs (AMD EPYC, Intel Xeon).", "r²SCAN relaxation, 124 runs (159 atoms): 124 to 1,254 s each on 16 vCPUs (AMD EPYC, Intel Xeon).", "HSE06 single point, 4 runs (159 atoms): 362 to 1,818 s each on 16 vCPUs (AMD EPYC, Intel Xeon)."]}